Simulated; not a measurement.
{"formula": "HfS2", "space_group": "P-3m1", "property": "point defect", "of": {"defect": "Cl on S's site"}, "method": {"name": "HSE06 supercell at one k-point, with the atoms held where r²SCAN+rVV10 left them after a search in PBEsol, and corrected for its size", "program": "VASP 6.6.1, with our DFT code for the band gap and the permittivities, and pydefect 0.10.1 for the correction", "known_error": "Twenty donors' levels were 0.13 eV from measured ones on average, but the eight deeper than 0.1 eV were 0.3 off and the worst 1.2."}, "notes": ["Charges from +1 to −1 were calculated, in a supercell of 54 atoms whose images lie 10.9 Å apart. There, at one mean-value k-point, away from Γ, VASP relaxed eight defect structures with PBEsol, and then, with r²SCAN+rVV10, the best at each charge that the defect held. A relaxation stops, often at its first step in the second functional, once it is predicted to gain under 4 meV more in the first or 8 meV in the second, and that gain is counted. One that runs out of steps may have up to 50 meV left. The size correction (after Kumagai and Oba) uses a static permittivity of 5 to 36 by axis.", "Only the nearest neighbours are listed, so longer bonds may be left out.", "The remaining notes are on the crystal's structure and ground state.", "A crystal with this formula and space group has been made, but this one began from another, predicted structure, and needn't have the same arrangement of atoms.", "The gap in r²SCAN+rVV10 is typically 20 to 30% too narrow, by our tests."], "caution": "Some of these results are doubtful; see the notes after them.", "values": {"host_band_gap_eV": 1.86, "stable_charges": [1, 0], "further_charges_may_be_stable": true, "transition_levels": [{"charges": "+1/0", "above_valence_band_eV": null, "below_conduction_band_eV": null}]}, "structure": {"cell": {"a": 3.63, "c": 5.88}, "sites": [["Hf", "1a", 0, 0, 0], ["S", "2d", "1/3", "2/3", 0.2446]], "relaxed_in": "r²SCAN+rVV10", "starting_structure": "a guess, made by putting other elements into another crystal's structure, and relaxing or resizing it with learned potentials"}, "ground_state": {"method": "r²SCAN+rVV10", "program": "our DFT code", "energy_above_hull_meV_per_atom": 0, "magnetic_order": "none"}, "notes_on_the_results": {"notes": ["VASP then ran HSE06 on two of the defect's structures and on the perfect cell, with the atoms held. Those are the states that were stable in r²SCAN or might become so, and the hybrid hasn't tested any other charge. The valence-band top is the perfect cell's highest level, moved by r²SCAN's step from its k-point to the true top, and the gap of 1.9 eV is HSE06's by our DFT code. These values leave out spin–orbit coupling, which hardly changes the ground state's gap.", "A carrier is widely spread in the hybrid. In so small a cell its exchange with itself and the size correction then make its level too deep, so that isn't settled.", "As the Fermi level rises through the gap, the defect's charge goes from +1 to 0. (+1/0) isn't settled, and came out 1.74 eV above the valence-band top and 0.12 eV below the conduction-band bottom. No negative state was found to be stable in the gap.", "Counting from the valence-band top, the study from r²SCAN+rVV10's energies, in the same gap, has (+1/0) shallow, about 0.024 eV from the conduction-band bottom by a hydrogen-like model.", "At a charge of +1, it has 3 Hf at 2.68 Å, where S had 3 Hf at 2.54 Å. At a charge of 0, with one unpaired electron, it has 3 Hf at 2.68 Å, where S had 3 Hf at 2.54 Å.", "At a charge of 0 a carrier has a wide orbital, which in so small a cell gains up to 0.11 eV too much by exchange with itself, so it may be bound that much less.", "At a charge of −1 the extra electrons spread widely from each of the search's usual starting structures that settled in PBEsol, whose conduction band lies too low. So four distorted starting structures were relaxed again at a k-point where that band lies 0.26 eV higher. None gave a settled structure with those electrons localised in the gap. A DX centre isn't ruled out.", "The remaining notes are on the crystal's structure and ground state.", "The crystal's relaxation began in space group P-3m1 with 9 atoms in the primitive cell, and ended within 0.03 Å of a smaller cell in that group.", "Only estimates put some other structures of this formula higher, so one may still be lower. They rest on stored DFT results in our DFT code's r²SCAN, shifted by a fit to the scale of our DFT code's r²SCAN+rVV10. Only the shift depends on structures that a learned potential relaxed."]}, "run_times": {"this_property": ["Our DFT code, r²SCAN single point, 2 runs (3 atoms): 4 s (196 k-points) and 5 s (700 k-points) on 4 vCPUs (AMD EPYC).", "Our DFT code, r²SCAN single point with band energies, 3 runs (3 atoms): from 6 s (196 k-points, bands at 119 k-points) to 6 s (320 k-points, bands at 4 k-points) on 4 vCPUs (AMD EPYC), summing to 18 s.", "Our DFT code, HSE06 single point with band energies (3 atoms, 288 k-points, bands at 4 k-points): 49 s on 16 vCPUs (Intel Xeon).", "Our DFT code, r²SCAN DFPT Γ-point phonons, permittivity and Born charges with their ground state (3 atoms, 288 k-points, further k-points of its own for the field's response): 27 s on 4 vCPUs (AMD EPYC).", "pydefect, finite-size charge corrections, 9 runs: 2 to 3 s each on 4 vCPUs (AMD EPYC), summing to 24 s.", "Its runs, timed or not, include those on the perfect crystal, and the semilocal search for the defect's structures."]}}